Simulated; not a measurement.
{"formula": "Sc2Pd4In3", "space_group": "P-3m1", "property": "optical response and colour of a metal", "method": {"name": "r²SCAN", "program": "dft", "known_error": "In our tests on 21 metals, its reflectance near 633 nm missed the measured one by 4 percentage points in the median, but by 19 to 28 in copper, TiN and AuAl₂, and in an earlier test by 38 in VN."}, "notes": ["The spectrum is that of independent particles, without local fields or spin–orbit coupling. The free electrons' damping isn't calculated, but taken as 0.1 eV. The transitions between bands are smeared by 0.1 eV, and their lifetimes, which would smooth peaks and dips, are left out.", "A reflectance is a flat surface's at normal incidence, and the colour is that of its mirror reflection in daylight. They and ε are means over polarisations. The film is free-standing and has that mean ε, and the sunlight is AM1.5G. The sphere is far smaller than the wavelength, and a value for a range is a mean over photon energy. The dip is the lowest clear local minimum from 390 to 750 nm, and its place is only rough.", "The lowest plasmon is taken as the first energy at which ε₁ rises through zero with an ε₂ under 2, or under 5 if that zero is sharp. The strongest peak of energy loss can lie far higher. Over 8 eV ε₁ often grazes zero, so the plasmon can be many eV wide, and another zero could have counted. Its energy hasn't been tested against measurement."], "values": {"unscreened_plasma_energy_of_free_electrons_eV": 4.56, "least_unscreened_plasma_energy_over_polarisations_eV": 3.69, "polarisation_of_plasmon_and_onset": "across c", "lowest_plasmon_eV": 11.93, "interband_onset_eV": null, "reflectance_percent": {"450 nm": 40, "550 nm": 42, "633 nm": 49, "650 nm": 52}, "permittivity_at_633_nm": {"ε1": -2.0, "ε2": 11}, "dip_in_reflectance": {"wavelength_nm": 490, "reflectance_percent": 38}, "interband_ε2": {"0.5 eV": 48, "0.75 eV": 26, "1 eV": 28, "1.25 eV": 28, "1.5 eV": 18, "2 eV": 11, "3 eV": 15, "5 eV": 8.8}, "plasmonic_quality_−ε1/ε2_at_633_nm": 0.18, "colour_CIELAB": {"L*": 71, "a*": 6, "b*": 3, "C*": 6}, "sunlight_absorbed_by_an_opaque_piece_percent": 43, "daylight_through_a_10_nm_film_percent": 38, "width_of_hyperbolic_range_eV": 0.0, "absorption_of_a_small_sphere_in_water_um2_per_um3": {"400 to 700 nm": 18, "700 to 1350 nm": 6.4}, "mean_interband_ε2_from_800_to_2500_nm": 28}, "structure": {"cell": {"a": 4.645, "c": 8.716}, "sites": [["Sc", "2d", "1/3", "2/3", 0.2128], ["Pd", "2c", 0, 0, 0.3344], ["Pd", "2d", "1/3", "2/3", 0.8978], ["In", "1a", 0, 0, 0], ["In", "2d", "1/3", "2/3", 0.5814]], "relaxed_in": "r²SCAN", "starting_structure": "a calculated one from the Alexandria database"}, "ground_state": {"method": "r²SCAN", "program": "dft", "energy_above_hull_meV_per_atom": 59, "magnetic_order": "none"}, "notes_on_the_results": {"notes": ["The free electrons' plasma energy is 4.56 eV (4.9 across c and 3.7 along c). The plasmon is given for light polarised across c, where the crystal conducts best. That polarisation's ε₁ first rises through zero at 2.24 eV, but with an ε₂ of 9.3 that is too damped to count as a plasmon. The lowest zero that is sharp, or has little loss, is the plasmon at 11.93 eV.", "Up to 8 eV, the mean ε₂ of the transitions between bands has a local peak of 15 at 3.1 eV. For light polarised across c, the ε₂ of the transitions between bands is already over 1 at 0.3 eV, the lowest energy that is looked at, so no onset is given. A clear window, in which it stays under 1 just above the plasmon, is looked for only where the plasmon lies under 5 eV.", "At 633 nm, by axis, ε is −3.6 + 10i across c and 1.1 + 13i along c. Depending on the polarisation, it reflects 51% across c and 44% along c, a contrast of 7 points.", "Between 0.5 and 5 eV, a small sphere of it in water absorbs with its most prominent peak at 2.24 eV, where its cross-section for each volume is 20 μm² per μm³ and ε is 0.06 + 9.3i for the polarisation that absorbs most. By 5 eV that cross-section has risen further, to 61. The sphere's plasmon needs ε₁ near −3.5 and a small ε₂.", "From 3.57 eV to 4.25 eV, ε₁ is negative for one polarisation and positive for another, and that is the widest of several such stretches. But to count as hyperbolic it has to be larger in size than ε₂ in both, and no such range is 0.05 eV wide. Within that stretch it comes nearest at 3.80 eV, where ε is 0.79 + 11i across c and −2.2 + 12i along c."]}, "run_times": {"this_property": ["r²SCAN single point with independent-particle optics (9 atoms, 450 k-points, 146 bands, k·p interpolation between the k-points): 1.9 min on 4 vCPUs (AMD EPYC)."]}}